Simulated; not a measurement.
{"material": "amorphous Co₈₉P₁₁", "nominal_atomic_percent": {"Co": 89.0, "P": 11.0}, "how_its_cells_were_made": "The learned potential PET-OMat-S 1.0 cooled 4 melts of about 100 atoms (starting temperature 1500 to 1800 K) at 17 to 170 K/ps, with its pressure corrected to DFT's, to 45% of their starting temperature, and then to 300 K in a few ps. VASP, in r²SCAN at one k-point, with collinear spin from a ferromagnetic start, then relaxed each glass's atoms and volume at 0 K. So fast a quench leaves more disorder than a real glass has, and the composition may really crystallise or unmix.", "cell": "Number 4 of 4. One cell's values scatter about the glass's.", "atoms_in_the_cell": {"Co": 89, "P": 11}, "structure": {"method": "A learned potential's quench, relaxed in r²SCAN by VASP.", "cubic_cell_side_angstrom": 10.305, "positions_angstrom": {"Co": [[1.91, 6.24, 3.25], [10.2, 1.94, 4.18], [6.88, 5.37, 6.17], [6.4, 9.13, 10.1], [4.04, 9.52, 3.46], [0.95, 1.02, 9.74], [1.57, 7.28, 5.91], [1.54, 7.74, 8.49], [2.23, 3.3, 10.02], [7.86, 9.48, 4.12], [4.08, 7.57, 8.99], [9.98, 8.1, 7.07], [8.42, 2.59, 8.59], [4.05, 3.49, 3.57], [5.45, 9.52, 5.36], [8.3, 0.61, 10.12], [3.35, 1.27, 0.16], [2.69, 1.47, 8.08], [9.72, 5.6, 3.22], [6.68, 1.05, 8.53], [9.45, 0.56, 8.01], [2.82, 5.02, 5.5], [8.69, 3.9, 4.71], [7.26, 0.33, 6.36], [0.51, 2.72, 8.12], [0.68, 5.24, 1.21], [4.05, 7.16, 2.69], [6.28, 2.33, 2.48], [8.55, 4.82, 9.76], [0.7, 3.57, 5.91], [5.99, 7.77, 4.01], [5.25, 1.48, 4.56], [4.32, 9.12, 1.04], [6.47, 5.3, 0.35], [9.12, 2.08, 6.28], [10.09, 9.04, 9.7], [8.52, 6.5, 7.95], [9.47, 10.01, 5.75], [7.32, 5.8, 3.78], [3.12, 5.07, 1.51], [4.24, 1.17, 2.31], [1.0, 1.28, 6.18], [3.61, 7.65, 4.94], [1.57, 3.78, 3.55], [2.6, 9.46, 9.56], [8.46, 1.5, 2.09], [9.68, 2.89, 0.28], [2.76, 3.86, 7.68], [10.2, 6.66, 9.75], [5.79, 9.15, 7.72], [6.69, 4.34, 8.4], [5.31, 7.31, 6.45], [7.84, 4.11, 2.07], [4.82, 2.78, 8.73], [4.82, 3.5, 6.06], [7.51, 8.06, 6.09], [2.86, 2.54, 5.55], [8.87, 4.31, 7.11], [9.04, 6.26, 5.63], [2.28, 7.48, 0.83], [2.01, 9.94, 1.5], [10.16, 7.95, 4.38], [6.24, 10.07, 2.51], [6.41, 3.69, 4.33], [1.18, 9.89, 7.7], [0.65, 5.52, 7.41], [2.2, 1.05, 3.73], [7.74, 1.57, 4.37], [6.88, 2.72, 6.59], [0.18, 7.79, 1.81], [4.41, 4.97, 9.57], [2.24, 5.73, 9.5], [3.38, 8.99, 7.0], [7.04, 2.9, 0.13], [10.17, 10.05, 3.28], [8.47, 6.36, 1.31], [5.49, 5.05, 2.46], [4.95, 5.65, 4.67], [8.32, 9.08, 1.52], [4.74, 5.3, 7.35], [1.97, 8.49, 3.23], [4.76, 3.27, 0.87], [4.85, 1.1, 6.95], [0.86, 1.83, 1.89], [5.79, 1.0, 0.5], [6.37, 6.81, 8.62], [6.37, 7.51, 1.71], [1.47, 9.5, 5.26], [8.05, 9.07, 8.19]], "P": [[9.86, 3.48, 2.52], [2.77, 2.82, 1.86], [0.69, 5.51, 4.97], [4.55, 0.08, 9.05], [8.39, 7.58, 3.18], [0.43, 4.49, 9.36], [3.36, 0.32, 5.51], [2.96, 6.46, 7.37], [4.61, 6.72, 0.64], [10.09, 0.08, 1.12], [8.17, 7.7, 9.95]]}}, "density": {"method": "The volume that VASP's r²SCAN gave after the learned potential's quench.", "known_error": "Against 31 measured amorphous metals it was 3% high on average, and its root-mean-square error in a change was 9%.", "g_per_cm3": 8.48}}